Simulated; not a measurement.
{"formula": "Cu13CrGe3S16", "space_group": "P-43n", "property": "magnetic ground state among collinear orders", "method": {"name": "r²SCAN", "program": "dft", "known_error": "On metals of V to Ni other than oxides and halides in our tests, it told rightly whether a magnet has a net moment or is an antiferromagnet in 82 of 96, made strong magnets' net moments 14% too large on average, and gave moments to 13 of 22 that have no magnetic order. Its competing phases and elements may have used any of our builds. Put on one zero, their energies agreed within 0.13 meV per atom in nine of ten, but about one magnetic run in fifty ended in another state."}, "notes": ["The moments are spins alone, and a site's is that within a sphere whose radius is about 0.4 of its atom's shortest bond.", "A label such as Cu3 counts that element's sites, in the structure's order.", "Moments that are too large can reverse the polarisation's sign, as they do in iron.", "In our tests r²SCAN made most magnetic metals' net moments too large, a few by over half. A weak moment can be several times too large, and even a large one may not be real."], "caution": "Some of these results are doubtful; see the notes after them.", "values": {"magnetic_order": "ferromagnetic", "kind_of_order_is_decided_in_this_method": false, "net_moment_μB_per_formula_unit": 0.65, "magnetisation_T": 0.013, "site_moments_μB": {"Cu3": -0.05, "Cr": 1.09, "S1": -0.05}, "spin_polarisation_at_fermi_level_percent": -7, "list_of_orders": [{"order": "spins opposed in all of the Cr–Cr pairs at 9.10 Å", "energy_meV_per_magnetic_atom": -3.7}, {"order": "spins opposed in half of the Cr–Cr pairs at 9.10 Å", "energy_meV_per_magnetic_atom": -0.8}, {"order": "parallel spins", "energy_meV_per_magnetic_atom": 0}, {"order": "no moments", "energy_meV_per_magnetic_atom": 9.7}]}, "structure": {"cell": {"a": 10.505}, "sites": [["Cu", "6c", 0.25, 0.5, 0], ["Cu", "8e", 0.251, 0.251, 0.251], ["Cu", "12f", 0.2557, 0, 0], ["Cr", "2a", 0, 0, 0], ["Ge", "6d", 0.25, 0, 0.5], ["S", "8e", 0.3795, 0.3795, 0.3795], ["S", "24i", 0.1226, 0.3734, 0.6287]], "relaxed_in": "r²SCAN", "starting_structure": "a measured one from the Crystallography Open Database"}, "ground_state": {"method": "r²SCAN", "program": "dft", "energy_above_hull_meV_per_atom": 1}, "notes_on_the_results": {"notes": ["By their coarse meshes of k-points, the list's energies can be several meV off.", "The polarisation is averaged over about 0.1 eV, and is negative since it favours the minority spin.", "The magnetic order is undecided, since the lowest states are too close to rank with confidence. One of them has opposed spins and no net moment, and the values are for another.", "This is the lowest state found from 11 collinear starts. The list's distances and energies, per Cr, are from rougher runs with fewer k-points, on the structure relaxed from parallel spins. With the two compared states relaxed and with the full k-points, the best other state lies 1.9 meV per Cr higher.", "The majority spin has a gap of 0.17 eV, with the Fermi level within 0.05 eV of its lower edge."]}}